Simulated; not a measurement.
{"formula": "SiSe2", "space_group": "I-42d", "property": "point defect", "of": {"defect": "P on Si's site"}, "method": {"name": "HSE06 supercell at one k-point, with the atoms held where r²SCAN+rVV10 left them after a search in PBEsol, and corrected for its size", "program": "VASP 6.6.1, with our DFT code for the band gap and the permittivities, and pydefect 0.10.1 for the correction"}, "notes": ["Charges from +1 to −3 were calculated, in a supercell of 48 atoms whose images lie 11.6 Å apart. There, at one mean-value k-point, away from Γ, VASP relaxed 19 defect structures with PBEsol, and then, with r²SCAN+rVV10, the best at each charge that the defect held. A relaxation stops, often at its first step in the second functional, once it is predicted to gain under 4 meV more in the first or 8 meV in the second, and that gain is counted. One that runs out of steps may have up to 50 meV left. The size correction (after Kumagai and Oba) uses a static permittivity of 7.8 to 8.6 by axis.", "Only the nearest neighbours are listed, so longer bonds may be left out.", "The remaining notes are on the crystal's structure and ground state.", "The gap in r²SCAN+rVV10 is typically 20 to 30% too narrow, by our tests."], "caution": "Some of these results are doubtful; see the notes after them.", "structure": {"cell": {"a": 5.784, "c": 9.17}, "sites": [["Si", "4a", 0, 0, 0], ["Se", "8d", 0.2334, 0.25, 0.125]], "relaxed_in": "r²SCAN+rVV10", "starting_structure": "a calculated one from the Alexandria database"}, "values": {"host_band_gap_eV": 3.27, "stable_charges": [1, 0, -1], "transition_levels": [{"charges": "+1/0", "above_valence_band_eV": 1.88, "below_conduction_band_eV": 1.39}, {"charges": "0/-1", "above_valence_band_eV": 1.95, "below_conduction_band_eV": 1.33}]}, "ground_state": {"method": "r²SCAN+rVV10", "program": "our DFT code", "energy_above_hull_meV_per_atom": 0, "magnetic_order": "none"}, "notes_on_the_results": {"notes": ["VASP then ran HSE06 on five of the defect's structures and on the perfect cell, with the atoms held. Those are the states that were stable in r²SCAN or might become so, and the hybrid hasn't tested any other charge. The valence-band top is the perfect cell's highest level, moved by r²SCAN's step from its k-point to the true top, and the gap of 3.3 eV is HSE06's by our DFT code.", "As the Fermi level rises through the gap, the defect's charge goes from +1 to 0, then −1. (+1/0) lies 1.88 eV above the valence-band top and 1.39 eV below the conduction-band bottom. (0/−1) lies 1.95 eV above the valence-band top and 1.33 eV below the conduction-band bottom.", "Counting from the valence-band top, the study from r²SCAN+rVV10's energies, in the same gap, has (+1/0) at 1.71 eV; (0/−1) at 1.85 eV; (−1/−3) at 3.23 eV.", "At a charge of +1, it has 4 Se at 2.24 Å, where Si had 4 Se at 2.29 Å. At a charge of 0, with one unpaired electron and 80% of the atoms' spin on two Se and one P, it has 4 Se at 2.29 to 2.42 Å, where Si had 4 Se at 2.29 Å. At a charge of −1, it has 4 Se at 2.34 to 2.58 Å, where Si had 4 Se at 2.29 Å, and lies 0.5 Å off the site.", "The charge 0 is stable by only 0.04 eV, which is within this method's error, so it may not be stable at all. HSE06 often makes so wide a gap too narrow, by a few tenths of an eV or, in the widest, by over 2 eV, so levels may lie further from one edge or both than is given, and one just inside the true gap may be missed.", "Another form of this crystal is 4 meV per atom lower, so this one may be unstable to a distortion that this supercell can't hold."], "on_the_method": {"known_error": "Twenty donors' levels were 0.13 eV from measured ones on average, but the eight deeper than 0.1 eV were 0.3 off and the worst 1.2."}}, "run_times": {"this_property": ["Our DFT code, r²SCAN single point, 2 runs (6 atoms): 6 s (75 k-points) and 8 s (245 k-points) on 4 vCPUs (AMD EPYC).", "Our DFT code, r²SCAN single point with band energies, 3 runs (6 atoms, 75 k-points): from 7 s (bands at 17 k-points) to 12 s (bands at 60 k-points) on 4 vCPUs (AMD EPYC), summing to 27 s.", "Our DFT code, HSE06 single point with band energies (6 atoms, 75 k-points, bands at 4 k-points): 46 s on 16 vCPUs (Intel Xeon).", "Our DFT code, r²SCAN single point with band energies (6 atoms, 5×5×5 k-mesh, bands at 4 k-points): 12 s on 4 vCPUs (Intel Xeon).", "Our DFT code, r²SCAN DFPT Γ-point phonons, permittivity and Born charges with their ground state (6 atoms, 5×5×5 k-mesh, further k-points of its own for the field's response): 9 s on 16 vCPUs (AMD EPYC).", "pydefect, finite-size charge corrections, 24 runs: 2 to 3 s each on 4 vCPUs, summing to 56 s.", "Its runs, timed or not, include those on the perfect crystal, and the semilocal search for the defect's structures."]}}